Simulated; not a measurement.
{"formula": "NaYUS4", "space_group": "Imma", "property": "electric field gradients and quadrupole couplings", "method": {"name": "r²SCAN+rVV10", "program": "dft", "known_error": "In our tests on 74 crystals, none a known magnet or with a U, 83 quadrupole couplings lay typically 10% from the measured ones, but small ones can be far off, and in four salts with nearly degenerate d orbitals Fe's Mössbauer splittings were mostly 1.6 to 3 times too large."}, "notes": ["The gradients are for atoms at rest. Vzz is the tensor's principal value of largest size. A coupling is the size of eQVzz/h, for the isotope's tabulated quadrupole moment Q (Stone, IAEA, INDC(NDS)-0833, 2021). A site's number counts its element's sites in the structure's order.", "Spin–orbit coupling is left out, which can move the gradients at and beside U. In our tests it moved some heavy elements' by next to nothing, and Bi's in Bi₂Se₃ by over half.", "The gradients are those of the magnetic state, whose order, uneven filling of the orbitals or slight distortion can give a site a gradient or an asymmetry that the structure's symmetry forbids. Where it makes a site's atoms differ, the largest is given. An NQR line leaves out the hyperfine field of that order, which would split it.", "The remaining notes are on the crystal's structure and ground state.", "A partly filled 5f shell has several states in r²SCAN, and a calculation can end in one that is up to 0.1 eV per atom above the lowest, with another gap and another ranking of the magnetic orders.", "The ground state's moments on uranium are the spins alone, without the orbital moments that spin–orbit coupling brings. The real moments on uranium, and their order, may be quite different, or they may vanish.", "r²SCAN puts the filled 5f levels of uranium too high and the empty ones too low, so the real gap may be much wider than r²SCAN's.", "With spin–orbit coupling a gap in r²SCAN+rVV10 is usually too narrow, so it needn't be nearer the real one than the gap without.", "r²SCAN+rVV10 can choose the wrong magnetic order, or give one to a crystal that really has none."], "caution": "Some of these results are doubtful; see the notes after them.", "structure": {"cell": {"a": 8.02, "b": 8.294, "c": 11.332}, "sites": [["Na", "4e", 0, 0.25, 0.6333], ["Y", "4c", 0.25, 0.25, 0.25], ["U", "4a", 0, 0, 0], ["S", "8h", 0, 0.0261, 0.2371], ["S", "8i", 0.223, 0.25, 0.0083]], "relaxed_in": "r²SCAN+rVV10", "starting_structure": "a calculated one from the Alexandria database"}, "values": {"sites": {"Na": {"Vzz_1e21_V_per_m2": -0.187, "asymmetry": 0.12, "Vzz_axis": "along b", "isotope": "23Na", "quadrupole_coupling_size_MHz": 0.469, "highest_NQR_line_MHz": 0.235}, "Y": {"Vzz_1e21_V_per_m2": -2.95, "asymmetry": 0.55}, "U": {"Vzz_1e21_V_per_m2": null}, "S1": {"Vzz_1e21_V_per_m2": -0.78, "asymmetry": 0.82, "isotope": "33S", "quadrupole_coupling_size_MHz": 1.3, "highest_NQR_line_MHz": 0.723}, "S2": {"Vzz_1e21_V_per_m2": -0.91, "asymmetry": 0.74, "isotope": "33S", "quadrupole_coupling_size_MHz": 1.53, "highest_NQR_line_MHz": 0.835}}}, "ground_state": {"method": "r²SCAN+rVV10", "program": "dft", "energy_above_hull_meV_per_atom": 64, "magnetic_order": "antiferromagnetic"}, "notes_on_the_results": {"notes": ["In 10²¹ V/m², Vzz comes out as −18.2 (asymmetry 0.07) at U. That isn't given as a value, since the f shell may be partly filled, and this calculation can't be relied on for which of its orbitals are filled.", "Where the asymmetry is near 1, Vzz's sign and axis say little."]}, "run_times": {"this_property": ["r²SCAN+rVV10 single point with electric field gradients (28 atoms, 108 k-points, spin-polarised): 2.7 min on 16 vCPUs (Intel Xeon)."]}}